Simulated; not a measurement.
{"formula": "BaMg4Ag4", "space_group": "I4/m", "property": "electric field gradients and quadrupole couplings", "method": {"name": "r²SCAN", "program": "dft", "known_error": "In our tests on 74 crystals, 83 quadrupole couplings of various elements lay typically 10% from the measured ones, and within 25% four times in five, though small ones can be far off."}, "notes": ["The gradients are for atoms at rest. Vzz is the tensor's principal value of largest size. A coupling is the size of eQVzz/h, for the isotope's tabulated quadrupole moment Q (Stone, IAEA, INDC(NDS)-0833, 2021)."], "caution": "Some of these results are doubtful; see the notes after them.", "values": {"sites": {"Ba": {"Vzz_1e21_V_per_m2": 7.73, "asymmetry": 0.0, "isotope": "137Ba", "quadrupole_coupling_size_MHz": 44.1, "highest_NQR_line_MHz": 22.1}, "Mg": {"Vzz_1e21_V_per_m2": 1.09, "asymmetry": 0.13, "Vzz_axis": "at right angles to c", "isotope": "25Mg", "quadrupole_coupling_size_MHz": 5.23, "highest_NQR_line_MHz": 1.56}, "Ag": {"Vzz_1e21_V_per_m2": 8.52, "asymmetry": 0.31}}}, "structure": {"cell": {"a": 9.552, "c": 4.937}, "sites": [["Ba", "2a", 0, 0, 0], ["Mg", "8h", 0.1162, 0.4015, 0], ["Ag", "8h", 0.2012, 0.6837, 0]], "relaxed_in": "r²SCAN", "starting_structure": "a calculated one from the Alexandria database"}, "ground_state": {"method": "r²SCAN", "program": "dft", "energy_above_hull_meV_per_atom": 80, "magnetic_order": "none"}, "notes_on_the_results": {"notes": ["Among the atoms of Mg, Vzz lies along 2 different directions.", "At Ba and Ag, a coarser mesh of k-points may change the gradient by up to a quarter, or by 0.04 × 10²¹ V/m² where it is small."]}, "run_times": {"this_property": ["r²SCAN single point with electric field gradients, 2 runs (9 atoms): 14 s (2,187 k-points) and 19 s (1,029 k-points) on 16 vCPUs."]}}